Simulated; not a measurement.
{"formula": "Ba7Pt2Au2In", "space_group": "I4/mmm", "property": "orbital make-up of the electronic states", "method": {"name": "r²SCAN, with Löwdin's projections of the states", "program": "our DFT code", "known_error": "In our tests on 61 crystals, our DFT code and VASP agreed within 0.05 eV on a centre and 1 point on a share nine times in ten, but another choice of orbitals often changes a share by 10 to 60% of itself, and typically moves a centre by 0.1 eV, or by 0.3 for an early metal's d and 0.7 for a metal's p."}, "notes": ["Our DFT code projects the states on free atoms' orbitals, made orthogonal by Löwdin's method, and our own script averages over energy, so counts and shares are approximate.", "The values leave out spin–orbit coupling.", "The remaining notes are on the crystal's structure and ground state.", "r²SCAN can give a metal moments that are too large, or that the real one lacks, and can choose the wrong order."], "values": {"filled_shells": null, "shares_at_the_fermi_level_percent": null}, "structure": {"cell": {"a": 6.377, "c": 24.999}, "sites": [["Ba", "2a", 0, 0, 0], ["Ba", "4e", 0, 0, 0.2414], ["Ba", "8g", 0, 0.5, 0.1119], ["Pt", "4e", 0, 0, 0.1186], ["Au", "4d", 0, 0.5, 0.25], ["In", "2b", 0, 0, 0.5]], "relaxed_in": "r²SCAN", "starting_structure": "a calculated one from the Alexandria database"}, "ground_state": {"method": "r²SCAN", "program": "our DFT code", "energy_above_hull_meV_per_atom": 87, "magnetic_order": "antiferromagnetic"}, "notes_on_the_results": {"notes": ["A run for this analysis departs from the ground state's: a moment differs by 0.50 μB. So one of the two isn't converged, or they are in different states. For that reason its figures, which follow, don't count as the crystal's values. Filled states per atom, of the shells that this analysis covers, with their centre, and in brackets their mean energies around the 10% and the 90% mark: Ba 5p, 6.0 electrons at −14.29 eV (−14.55 to −14.00); Pt 5d, 9.5 electrons at −3.05 eV (−3.30 to −2.65); Au 5d, 9.8 electrons at −4.79 eV (−4.99 to −4.65); In 5s, 1.8 electrons at −4.69 eV (−4.87 to −3.94); In 5p, 2.9 electrons at −0.59 eV (−1.16 to −0.07). Energies are from the Fermi level, and states are counted down to −12 eV, or −17 for Ba 5p, In 5s and In 5p. A shell may have gaps between its marks, and a little weight in a distant band can pull either one far out.", "A run for this analysis departs from the ground state's: a moment differs by 0.50 μB. So one of the two isn't converged, or they are in different states. For that reason its figures, which follow, don't count as the crystal's values. States at the Fermi level, per eV and per atom of each element: Ba 5d 0.653, Pt 5d 0.051, Au 5d 0.017, In 5s 0.048 and In 5p 1.869. So the states there are 53% Ba 5d, 1% Pt 5d, 1% In 5s, 22% In 5p and 23% in other orbitals. The d shell of Ba is wide enough to take in part of its neighbours' states, so its share can be too high. All the states, of both spins, per eV and atom: 0.717 at the Fermi level. Below it they average 0.797 over 0.3 eV and 0.499 over 1.5 eV, and above it 0.886 and 1.095. Averaged over about 0.1 eV, the curve that gives those means has 1.108 at its own Fermi level, so the figures at the Fermi level depend much on how the states are smeared and sampled. Within 1.5 eV of the Fermi level, and averaged over about 0.1 eV, that density is highest (2.06) at +1.30 eV. Unaveraged, it is under 0.002, as in a gap or a very light band, from about −2.22 to −1.22 eV.", "The remaining notes are on the crystal's structure and ground state.", "The crystal's relaxation began in space group Imm2 with 12 atoms in the primitive cell, and ended within 0.03 Å of the higher symmetry of space group I4/mmm."]}, "run_times": {"this_property": ["Our DFT code, r²SCAN single point with density of states, 7 runs (24 atoms, 363-point k-mesh for the density of states, spin-polarised): from 13 min (108 k-points) to 52 min (243 k-points) on 16 vCPUs, summing to 3.1 h.", "Our DFT code, r²SCAN single point with density of states (24 atoms, 243 k-points, 363-point k-mesh for the density of states, spin-polarised): 26 min on 32 vCPUs (Intel Xeon).", "Together these used 63 vCPU-hours.", "Of these, the runs added for the analysis of the shells (methods run: r²SCAN) used 29 vCPU-hours.", "Of these, the runs added for the analysis of the Fermi level (methods run: r²SCAN) used 34 vCPU-hours.", "A calculation may also rest on runs that weren't added for it."]}}